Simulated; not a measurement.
{"formula": "PaI2Br2", "space_group": "Pbam", "property": "band gap", "method": {"name": "HSE06, without phonons or spin–orbit coupling", "program": "dft", "known_error": "We have no test on such magnets, and in our tests on four magnetic dioxides of actinides HSE06 missed the measured gap by 0.3 eV on average."}, "notes": ["The least direct gap is taken within one spin.", "HSE06 with spin–orbit coupling isn't set up here for magnets.", "Spin–orbit coupling, which is left out, splits a partly filled f shell, and may change this gap markedly.", "Coordinates of k are in the reciprocal axes of the conventional cell.", "The remaining notes are on the crystal's structure and ground state.", "Few compounds of Pa have been made, so a missing competing phase is likelier than usual.", "A partly filled 5f shell has several states in r²SCAN, and a calculation can end in one that is up to 0.1 eV per atom above the lowest, with another gap and another ranking of the magnetic orders.", "r²SCAN puts the filled 5f levels of protactinium too high and the empty ones too low, so the real gap may be much wider than r²SCAN's, as it was by 1.5 to 2 eV in our tests of three dioxides.", "The ground state's two gaps alone don't show whether spin–orbit coupling has inverted the bands.", "r²SCAN+rVV10 can choose the wrong magnetic order, or give one to a crystal that really has none."], "caution": "Some of these results are doubtful; see the notes after them.", "structure": {"cell": {"a": 6.672, "b": 13.603, "c": 4.375}, "sites": [["Pa", "2a", 0, 0, 0], ["I", "4h", 0.2544, 0.1015, 0.5], ["Br", "4g", 0.2436, 0.3468, 0]], "relaxed_in": "r²SCAN+rVV10", "starting_structure": "a calculated one from the Open Quantum Materials Database"}, "values": {"band_gap_eV": 2.21, "gap_type": "indirect", "valence_top_at": "zone-boundary point k = (0, 0, 0.5)", "conduction_bottom_at": "Γ", "least_direct_gap_eV": 2.32, "least_direct_gap_at": "Γ", "band_gap_with_spin_orbit_eV": null}, "ground_state": {"method": "r²SCAN+rVV10", "program": "dft", "energy_above_hull_meV_per_atom": 55, "band_gap_eV": 0.31, "band_gap_with_spin_orbit_eV": 0.14, "magnetic_order": "ferromagnetic", "kind_of_order_is_decided_in_this_method": false}, "notes_on_the_results": {"notes": ["Both edges belong to the majority spin.", "HSE06's state is the lower of two that were found with the d or f orbitals filled differently, by 10 meV per atom.", "The remaining notes are on the crystal's structure and ground state.", "The crystal's relaxation moved far from the starting structure.", "The ground state's moments on protactinium are the spins alone, without the orbital moments that spin–orbit coupling brings. The real moments on protactinium, and their order, may be quite different, or they may vanish.", "The magnetic order is undecided, since the lowest states are too close to rank with confidence."]}, "run_times": {"this_property": ["HSE06 single point with band energies (10 atoms, 30 k-points, bands at 8 k-points, spin-polarised): 6.9 min on 16 vCPUs (Intel Xeon).", "HSE06 single point with band energies (10 atoms, 30 k-points, bands at 8 k-points, spin-polarised): 4.4 min on 32 vCPUs (Intel Xeon).", "PBEsol+U single point, 2 runs (10 atoms, 8 k-points, spin-polarised): 20 to 22 s each on 4 vCPUs (Intel Xeon).", "PBEsol+U search for the lowest filling of the orbitals (10 atoms, 8 k-points, spin-polarised, light settings): 4.1 min on 4 vCPUs (Intel Xeon).", "Together these used 4.5 vCPU-hours."]}}